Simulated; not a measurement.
{"formula": "C26H22N4O10Zn2", "space_group": "P-1", "property": "orbital make-up of the electronic states", "method": {"name": "r²SCAN+rVV10, with Löwdin's projections of the states", "program": "our DFT code", "known_error": "In our tests on 61 crystals, our DFT code and VASP agreed within 0.05 eV on a centre and 1 point on a share nine times in ten, but another choice of orbitals often changes a share by 10 to 60% of itself, and typically moves a centre by 0.1 eV, or by 0.3 for an early metal's d and 0.7 for a metal's p."}, "notes": ["Our DFT code projects the states on free atoms' orbitals, made orthogonal by Löwdin's method, and our own script averages over energy, so counts and shares are approximate.", "A shell's centre is the mean energy of the middle 80% of its filled states, over all its element's atoms, and its marks are the means around their 10% and 90% points. Its count includes its share of the bonds, so a formally empty shell has one too.", "In our tests against measurement (in arXiv:1505.05245 and arXiv:2007.11150), r²SCAN put the d states of Zn and Cd 1.6 to 3.2 eV too high.", "Energies are from the valence-band top, and states are counted down to −12 eV, or −17 for Zn 3d. A shell may have gaps between its marks, so its centre is a mean and needn't be a level. Weight in a distant band can pull a mark far out, and the centre too.", "The shares of the highest filled and the lowest empty state are means over any states that are degenerate with them. Those within 0.3 eV can differ, since a flatter band nearby can outweigh that state.", "The rest of the states lies in shells that aren't named, such as most elements' outer s, or in no orbital, as between the atoms. Most metals' empty p shells aren't projected on, so their neighbours' counts and shares take in part of that weight.", "The remaining notes are on the crystal's structure and ground state.", "The gap in r²SCAN+rVV10 is typically 20 to 30% too narrow, by our tests."], "caution": "Some of these results are doubtful; see the notes after them.", "values": {"filled_shells": {"N 2p": {"electrons_per_atom": 3.3, "centre_eV": -5.4, "lower_mark_eV": -10.2, "upper_mark_eV": -1.9}, "H 1s": {"electrons_per_atom": 0.7, "centre_eV": -5.99, "lower_mark_eV": -9.8, "upper_mark_eV": -3.2}, "Zn 3d": {"electrons_per_atom": 9.9, "centre_eV": -4.97, "lower_mark_eV": -6.4, "upper_mark_eV": -3.2}, "C 2p": {"electrons_per_atom": 2.6, "centre_eV": -5.28, "lower_mark_eV": -9.6, "upper_mark_eV": -1.1}, "O 2p": {"electrons_per_atom": 4.7, "centre_eV": -3.79, "lower_mark_eV": -7.7, "upper_mark_eV": -1.0}}, "shares_within_0.3_eV_of_the_valence_band_top_percent": {"C 2p": 68, "O 2p": 28, "H 1s": 3, "the rest": 1}, "shares_within_0.3_eV_of_the_conduction_band_bottom_percent": {"C 2p": 77, "O 2p": 17, "H 1s": 1, "the rest": 5}, "shares_of_the_highest_filled_state_percent": {"C 2p": 68, "O 2p": 28, "H 1s": 3, "the rest": 1}, "shares_of_the_lowest_empty_state_percent": {"C 2p": 77, "O 2p": 17, "H 1s": 1, "the rest": 6}}, "structure": {"cell": {"a": 8.038, "b": 8.299, "c": 10.092, "alpha": 101.07, "beta": 99.79, "gamma": 106.09}, "sites": [["N", "2i", 0.162, 0.2353, 0.4088], ["N", "2i", 0.2879, 0.0518, 0.4744], ["H", "2i", 0.071, 0.9545, 0.734], ["H", "2i", 0.0867, 0.8145, 0.3526], ["H", "2i", 0.0844, 0.8752, 0.9864], ["H", "2i", 0.113, 0.4392, 0.8968], ["H", "2i", 0.1699, 0.0716, 0.1221], ["H", "2i", 0.3007, 0.9306, 0.0958], ["H", "2i", 0.3648, 0.8533, 0.5356], ["H", "2i", 0.4161, 0.3242, 0.5567], ["H", "2i", 0.419, 0.2378, 0.7916], ["H", "2i", 0.4705, 0.2015, 0.2143], ["H", "2i", 0.4794, 0.0638, 0.6464], ["Zn", "2i", 0.1617, 0.467, 0.3902], ["C", "2i", 0.0527, 0.0701, 0.34], ["C", "2i", 0.1301, 0.9543, 0.3798], ["C", "2i", 0.2119, 0.5566, 0.68], ["C", "2i", 0.2029, 0.9821, 0.0449], ["C", "2i", 0.2421, 0.5382, 0.926], ["C", "2i", 0.2619, 0.5169, 0.1712], ["C", "2i", 0.3027, 0.2202, 0.489], ["C", "2i", 0.3129, 0.6138, 0.8276], ["C", "2i", 0.3392, 0.5923, 0.0639], ["C", "2i", 0.4252, 0.9891, 0.5386], ["C", "2i", 0.4276, 0.1993, 0.996], ["C", "2i", 0.4783, 0.7442, 0.8654], ["C", "2i", 0.5036, 0.7216, 0.102], ["O", "2i", 0.0497, 0.462, 0.6504], ["O", "2i", 0.1356, 0.3793, 0.1382], ["O", "2i", 0.2713, 0.0688, 0.9467], ["O", "2i", 0.2919, 0.6007, 0.5885], ["O", "2i", 0.3289, 0.6045, 0.2992]], "relaxed_in": "r²SCAN+rVV10", "starting_structure": "a measured one from the Crystallography Open Database"}, "ground_state": {"method": "r²SCAN+rVV10", "program": "our DFT code", "energy_above_hull_meV_per_atom": 203, "magnetic_order": "none"}, "notes_on_the_results": {"notes": ["What a shell has below the lowest energy that is counted, as in the 2s bands of N, O and F, is left out, so its count can be short. That limit may run through a band here, so the marks and centres of N 2p may depend on it."]}, "run_times": {"this_property": ["Our DFT code, r²SCAN+rVV10 single point with density of states (64 atoms, 48 k-points, 336-point k-mesh for the density of states): 3.5 min on 16 vCPUs (AMD EPYC)."]}}